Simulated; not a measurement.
{"material": "amorphous Si₃N₄ on Ge", "family": "amorphous insulators on silicon, germanium and other cubic channels", "design": {"channel": "Ge", "host": "Si", "guest": null, "share": 0.3, "nitrogen": 1}, "what": "band alignment of amorphous Si₃N₄ and Ge(001), as the mean of 10 stacks", "method": "A stack is periodic, with two abrupt interfaces on Ge(001), and has no native oxide, interlayer, hydrogen or fixed charge. The insulator has just enough extra anions to take the electrons of the faces' cut bonds. The insulator was melted and quenched between the faces by the learned potential PET-MAD, with every mass set to 25 u, under restraints that keep the channel whole, its back bonds free of anions, the anions apart and the film unpolarised. Then r²SCAN relaxed it for up to about eight steps at one k-point, with the channel's inner planes held, and lined up the two sides by the potentials at their atoms. The insulator's edges are medians over 4 cells of the glass alone, which PET-MAD quenched and r²SCAN relaxed. They are from PBE0 with 1/ε∞ of exact exchange, in one snapshot of PET-MAD's zero-point and 300 K vibrations. The channel's edges are HSE06's at r²SCAN's lattice, with the valence edge raised as spin–orbit coupling raises r²SCAN's. The code is our DFT code, but for the channel's lattice and spin–orbit shift and the glass's ε∞, which are VASP's. The optical permittivity is from r²SCAN in VASP.", "check_against_measurements": {"summary": "This method failed its check, against internal photoemission from one group on 12 channels and photoemission from seven groups on silicon. Between channels, a change in the insulator's conduction edge over the channel's valence edge was 0.68 eV off (root mean square), where 0.5 was allowed and predicting no change gives 0.70. A change of insulator was 0.69 eV off for electrons, against 0.64, and 0.87 for holes, against 0.92. Without silica, both were about twice as far off as predicting no change. Against internal photoemission, the conduction edges of insulators other than silica lay 0.5 eV too low on silicon, on average, and 0.5 eV too high on germanium. Barriers for holes were 0.7 eV too high on average, and Al₂O₃'s and HfO₂'s on silicon 0.9 to 2.3 eV too high. Nine of the alloy channels weren't compared, SiGe among them. The channel's gap, which the barrier for electrons subtracts, is unchecked, as are the density, the permittivity and the bonds.", "properties": {}}, "caveats": ["The potential feels no long-range field, and it sets where the ions near the interface end up, and so the interface's dipole. Melting eight pairs again in r²SCAN moved their mean barriers by up to 0.7 eV, and the standard errors leave that out.", "A stack has a gap if r²SCAN gives it over 0.3 eV at its one k-point. The others are averaged in, and the mean is unsound if they are the majority.", "By our own rule, a cell is partly crystallised if its cations' strongest Bragg peak is over half a perfect crystal's. Glassy ones have 0.15 to 0.4 of it, and some lie between.", "The hybrid's gaps of these glasses can miss those of real films by about 2 eV either way. Silica's is 9.9 eV against a measured 8.9 (Afanas'ev and Stesmans, 2000)."], "percent_of_stacks_with_a_gap": 10.0, "channel_gap_ev": 0.618, "values": {"electron_barrier_ev": null, "hole_barrier_ev": null, "insulator_gap_ev": 4.655, "density_g_cm3": 2.773, "optical_permittivity": 3.871}, "standard_errors_of_sampling": {"electron_barrier_ev": 0.187, "hole_barrier_ev": 0.156, "insulator_gap_ev": 0.161, "density_g_cm3": 0.028, "optical_permittivity": 0.023}, "standard_deviation_between_stacks_ev": 0.416, "with_the_glass_edges_from": {"r2scan": {"electron_barrier_ev": null, "hole_barrier_ev": null}, "hse06": {"electron_barrier_ev": null, "hole_barrier_ev": null}, "dielectric_dependent_pbe0_at_rest": {"electron_barrier_ev": null, "hole_barrier_ev": null}}, "partly_crystallised_but_counted_with_the_rest": {"stacks": "0 of 10", "cells_of_the_glass": "0 of 4"}, "definitions": "The barrier for holes is the channel's valence edge less the insulator's, and that for electrons is the insulator's conduction edge less the channel's. By our own rule, the glass's valence edge passes over one filled level for every 20 anions, which in oxides usually puts it 0.2 to 0.7 eV under the highest, and with nitrogen can put it further. Its conduction edge passes over up to as many empty levels that are spread over fewer than ten atoms.", "notes_on_the_results": {"why_null": "Most of this design's stacks have no gap, so charge can cross their interfaces and pin the line-up. The mean barriers are left null, as are those of each stack with no gap."}, "run_times": ["r²SCAN and HSE06 on the channel's crystal in our DFT code (8 atoms): 44 s on 16 vCPUs (Intel Xeon).", "melt, quench and vibrations of the glass with PET-MAD, 6 runs (133 atoms): 1,193 to 2,616 s each on 4 vCPUs (AMD EPYC, Intel Xeon).", "r²SCAN relaxation of the glass in our DFT code, 4 runs (133 atoms): 79 to 290 s each on 16 vCPUs (AMD EPYC, Intel Xeon).", "levels of the glass in our DFT code, once with HSE06 and twice with dielectric-dependent PBE0, 4 runs (133 atoms): 159 to 554 s each on 16 vCPUs (AMD EPYC).", "r²SCAN relaxation of the glass in our DFT code, with no result, 2 runs: 426 to 489 s each on 16 vCPUs (AMD EPYC, Intel Xeon).", "melt and quench of the insulator on the channel with PET-MAD, 10 runs (269 atoms): 846 to 1,929 s each on 16 vCPUs (AMD EPYC, Intel Xeon).", "r²SCAN relaxation of the stack in our DFT code, 10 runs (269 atoms): 257 to 773 s each on 16 vCPUs (AMD EPYC, Intel Xeon)."]}